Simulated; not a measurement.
{"formula": "NaAcSn2Br8", "space_group": "P2/m", "property": "relaxed structure and formation energy", "method": {"name": "r²SCAN+rVV10", "program": "dft", "known_error": "On compounds with a large volume per atom in our tests, it missed measured formation enthalpies by 0.06 eV per atom and volumes by 1.7% on average."}, "notes": ["The values with spin–orbit coupling rest on a further run, with no atom moved. All the others leave it out.", "The hull is built from a list of measured and predicted phases of these elements, in the same method. Most of those were relaxed by a learned potential and then loosely by DFT, which in a few left the potential's cell as it was.", "A label such as Br1 counts that element's sites, in the structure's order.", "The formation energy is relative to bcc Na, fcc Ac, grey Sn and solid Br₂.", "Our list of phases has no other structure of this formula, so none was compared.", "Actinium has no stable isotope, so this crystal is radioactive.", "The gap of a halide in r²SCAN+rVV10 is typically 25 to 35% too narrow, by our tests."], "structure": {"cell": {"a": 6.762, "b": 8.851, "c": 7.064, "beta": 90.88}, "sites": [["Na", "1a", 0, 0, 0], ["Ac", "1b", 0, 0.5, 0], ["Sn", "2l", 0.5, 0.2339, 0.5], ["Br", "2m", 0.2536, 0, 0.649], ["Br", "2n", 0.2445, 0.5, 0.6442], ["Br", "4o", 0.2533, 0.2409, 0.1479]], "relaxed_in": "r²SCAN+rVV10", "before_relaxation": {"source": "a calculated one from the Alexandria database", "space_group": "P2/m", "cell": {"a": 6.927, "b": 9.036, "c": 7.251, "beta": 91.26}, "sites": [["Na", "1a", 0, 0, 0], ["Ac", "1b", 0, 0.5, 0], ["Sn", "2l", 0.5, 0.236, 0.5], ["Br", "2m", 0.2713, 0, 0.6543], ["Br", "2n", 0.256, 0.5, 0.6622], ["Br", "4o", 0.2397, 0.2453, 0.1597]]}}, "values": {"formation_energy_eV_per_atom": -1.428, "energy_above_hull_meV_per_atom": 86, "cohesive_energy_eV_per_atom": 3.41, "band_gap_eV": 2.81, "gap_is_direct": true, "least_direct_gap_eV": 2.81, "density_g_per_cm3": 4.43, "volume_Å3_per_atom": 35.23, "magnetic_order": "none", "formation_energy_with_spin_orbit_eV_per_atom": -1.42, "band_gap_with_spin_orbit_eV": 2.73, "least_direct_gap_with_spin_orbit_eV": 2.73, "dimensions_of_bonding": 3, "is_polar": false, "nearest_neighbours_Å": {"Sn–Br": 2.87, "Na–Br": 2.92, "Ac–Br": 3.03}, "neighbours": {"Na": "6 Br (4 at 2.92 and 2 at 3.04 Å) [NaBr₆ octahedron, angles 86 to 94°]", "Ac": "6 Br (2 at 3.03 and 4 at 3.04 Å) [AcBr₆ octahedron, angles 82 to 98°]", "Sn": "6 Br (2 at 2.87, 2 at 2.97 and 2 at 3.10 Å) [SnBr₆ octahedron, angles 81 to 96°]", "Br1": "2 Sn at 2.87 Å and 1 Na at 3.04 Å", "Br2": "1 Ac at 3.03 Å and 2 Sn at 3.10 Å", "Br3": "1 Na at 2.92 Å, 1 Sn at 2.97 Å and 1 Ac at 3.04 Å"}, "lowest_mixture_of_other_formulas": [{"formula": "SnBr2", "space_group": "Pnma", "share_of_atoms": 0.5, "formation_energy_eV_per_atom": -0.832, "structure_is_from": "the Materials Project"}, {"formula": "AcBr3", "space_group": "P6_3/m", "share_of_atoms": 0.333, "formation_energy_eV_per_atom": -2.394, "structure_is_from": "the Materials Project"}, {"formula": "NaBr", "space_group": "Fm-3m", "share_of_atoms": 0.167, "formation_energy_eV_per_atom": -1.8, "structure_is_from": "the Materials Project"}], "energy_above_that_mixture_meV_per_atom": 86}, "notes_on_the_results": {"notes": ["DFT reaches this structure both by itself and after a learned potential has taken the relaxation's first steps. No distortion of lower symmetry was looked for, except any that an order of spins or orbitals brings, so the crystal may be unstable against one.", "Through its 6 Br, Na shares edges with 2 Ac, and corners with 8 Sn. Through its 6 Br, Ac shares edges with 2 Na, and corners with 8 Sn. Through its 6 Br, Sn shares edges with 2 Sn, and corners with 4 Na and 4 Ac.", "No moments survive from a start with parallel spins.", "The band gap is direct, at the zone-boundary point k = (0.5, 0, 0). Here k is in the reciprocal axes of the conventional cell."]}, "run_times": {"relaxation_and_ground_state": ["The learned potential PET-MAD, first guess at the structure, which DFT may not use (12 atoms): 23 s on 4 vCPUs (Intel Xeon).", "r²SCAN+rVV10 single point, 3 runs (12 atoms): from 30 s (16 k-points) to 91 s (24 k-points, spin-polarised) on 4 vCPUs (Intel Xeon), summing to 3.4 min.", "r²SCAN+rVV10 relaxation, 3 runs (12 atoms): from 24 s (96 k-points, 2 steps) to 1.7 min (24 k-points, 15 steps) on 16 vCPUs (Intel Xeon), summing to 2.6 min.", "r²SCAN+rVV10 single point with band energies, 2 runs (12 atoms, 24 k-points): 17 s (bands at 45 k-points) and 21 s (bands at 70 k-points) on 16 vCPUs (Intel Xeon).", "r²SCAN+rVV10 single point with band energies (12 atoms, 24 k-points, bands at 17 k-points): 44 s on 4 vCPUs (Intel Xeon).", "r²SCAN+rVV10+SOC single point with band energies (12 atoms, 16 k-points, bands at 12 k-points): 48 s on 16 vCPUs (Intel Xeon).", "Together these used 83 vCPU-minutes."]}}